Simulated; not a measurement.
{"material": "Sc on ZnO(10-10)", "family": "contacts to zinc oxide and gallium oxide", "design": {"semiconductor": "ZnO", "face": "(10-10)", "contact": "Sc"}, "name": "Sc on ZnO(10-10)", "semiconductor": "ZnO", "semiconductor_face": "(10-10)", "contact": "Sc", "contact_structure": "hcp", "contact_space_group": "P6_3/mmc", "spin": "none, so any magnetic order is left out", "terminating_element": null, "segregated_element": null, "method": "Periodic cells of alternating semiconductor and contact, each with two interfaces and its own orientation of the contact, which takes the strain. The learned potential PET-MAD chose each cell's endings and arrangement. Our DFT code then relaxed all but the semiconductor's middle in r²SCAN (PAW, 480 eV). A barrier joins r²SCAN's Fermi level to the bulk's HSE06 band edges through the electrostatic potential in that middle, with spin–orbit coupling in the valence edge. It and the interface energy are means of the cell's two interfaces. The interface energy is against the bulk semiconductor and the strained contact, whose strain energy is the learned potential's, at the chemical potentials given, which are in the middle of any range that is left free, and against the pure element for any added atoms. That with no reservoir has each cell at the potentials that favour it least, of those that the two crystals allow. A relaxation has settled once its forces are under 0.12 eV/Å and the next step promises under 0.03 eV, or once they are under 0.35 eV/Å and two steps have gained under 0.03 eV.", "check_against_measurements": {"summary": "This method failed its comparison with measurements on such contacts. Against published electron barriers of 28 contacts on ZnO and β-Ga₂O₃, it was 0.57 eV off (root mean square), and 0.28 eV too low on average. The difference between two contacts was 0.75 eV off, which is worse than the 0.25 eV of predicting none, as it makes barriers vary with the metal far more than measured ones do. Compounds and interface energies are unchecked. That comparison came before the search was made to favour stoichiometric faces, and a rerun of most of its cases was still worse than predicting none. The calculated gaps of ZnO and β-Ga₂O₃ are only 2.50 and 4.19 eV, against a measured 3.35 (as quoted in Allen's thesis, University of Canterbury, 2008) and 4.88 (as quoted by Mock et al., Physical Review B 96, 245205, 2017), so hole barriers are probably too low. So these values are this method's, and aren't known to be a real contact's.", "properties": {}}, "notes": ["every interface is clean and at 0 K; the search lets the outer 3 to 4 Å of each crystal mix, which for a reactive metal can take up most or all of the contact, as that may be only 11 Å thick", "the search is short and can miss the lowest arrangement, and the barriers have no image lowering or band bending", "the k-mesh is shifted to leave out the zone's centre, so states at a band's very edge aren't sampled; a negative barrier means that the Fermi level lies in the band, and its size is rough", "VASP supplied the band edges' small steps from the k-mesh to the true extrema, and the spin–orbit shift", "in choosing the cells, any more or less O than a stoichiometric face has was priced at whichever end of the semiconductor's range of chemical potentials favours it least"], "caution": "Some of these results are doubtful; see the notes after them.", "electron_barrier_eV": -0.48, "hole_barrier_eV": 2.98, "hse06_band_gap_eV": 2.5, "interface_energy_J_per_m2": -9.99, "interface_energy_with_no_reservoir_J_per_m2": -7.66, "values_are": "means over the cells", "cells_without_a_result": 0, "barrier_standard_error_eV": 0.27, "barrier_standard_error_is": "from the 0.27 eV by which such a contact's cells usually scatter", "chemical_potentials_against_the_elements_eV": {"Zn": -1.64, "O": -1.64, "Sc": 0.0}, "cells": [{"contact_face": "(10-10)", "contact_strains_percent": [0.8, -2.7], "area_angstrom2": 33.8, "formula": "O35Sc20Zn29", "electron_barrier_eV": -0.48, "hole_barrier_eV": 2.98, "interface_energy_J_per_m2": -9.99, "rough_electron_barriers_at_the_semiconductors_upper_and_lower_faces_from_the_field_in_its_middle_eV": [-0.23, -0.73], "k_mesh": [6, 6, 1], "largest_force_eV_per_angstrom": 0.046, "relaxation_settled": true, "thickest_mixed_layer_angstrom": 5.7, "contact_atoms": 20, "contact_atoms_over_3.6_angstrom_from_the_semiconductors": 2, "structure_from_the_learned_potential": {"lattice_angstrom": [[3.239, 5.226, 0.0], [-3.239, 5.226, 0.0], [0.248, -0.477, 35.567]], "species": ["O", "Sc", "O", "Sc", "Zn", "Zn", "Sc", "O", "O", "Sc", "O", "O", "Sc", "Zn", "O", "O", "Zn", "O", "O", "Zn", "Zn", "Zn", "O", "Zn", "O", "Zn", "O", "Zn", "O", "Zn", "O", "Zn", "O", "Zn", "O", "Zn", "O", "Zn", "O", "Zn", "O", "Zn", "O", "Zn", "O", "Zn", "O", "Zn", "O", "Zn", "O", "Zn", "O", "Zn", "Zn", "O", "O", "O", "O", "Zn", "Zn", "Sc", "Sc", "Zn", "O", "O", "Zn", "Sc", "Sc", "O", "Sc", "O", "Zn", "O", "Sc", "Sc", "Sc", "Sc", "Sc", "Sc", "Sc", "Sc", "Sc", "Sc"], "cartesian_positions_angstrom": [[1.06, 3.316, -14.772], [-1.41, 8.839, -12.584], [2.465, 5.752, -13.717], [-1.38, 2.219, -12.383], [-0.43, 6.01, -12.503], [-2.638, 5.288, -11.928], [1.168, 5.529, -10.084], [-1.388, 2.328, -10.283], [1.49, 3.496, -10.446], [0.145, 8.467, -9.568], [-0.242, 0.103, -9.117], [-0.522, 6.371, -9.237], [0.548, 1.938, -9.485], [-0.141, 5.226, -7.505], [0.083, 3.154, -7.723], [0.077, 8.425, -7.477], [-0.09, 10.348, -7.138], [-1.669, 5.845, -6.493], [1.465, 5.823, -6.52], [-1.528, 2.568, -6.584], [-1.59, 7.827, -6.549], [1.605, 5.222, -4.608], [1.622, 3.248, -4.715], [-1.612, 5.198, -4.597], [-1.601, 3.22, -4.74], [0.0, 2.62, -3.74], [0.0, 0.64, -3.74], [0.0, 7.846, -3.74], [0.0, 5.866, -3.74], [0.0, 0.008, -1.87], [0.0, 8.479, -1.87], [0.0, 5.233, -1.87], [0.0, 3.253, -1.87], [1.619, 2.62, -0.935], [-1.619, 5.866, -0.935], [-1.619, 2.62, -0.935], [1.619, 5.866, -0.935], [-1.619, 5.233, 0.935], [-1.619, 3.253, 0.935], [1.619, 5.233, 0.935], [1.619, 3.253, 0.935], [0.0, 7.846, 1.87], [0.0, 5.866, 1.87], [0.0, 2.62, 1.87], [0.0, 0.64, 1.87], [0.0, 5.233, 3.74], [0.0, 3.253, 3.74], [0.0, 0.008, 3.74], [0.0, 8.479, 3.74], [-1.609, 2.617, 4.629], [1.611, 5.859, 4.676], [1.614, 2.647, 4.708], [-1.629, 5.886, 4.685], [1.537, 5.211, 6.473], [-1.678, 5.185, 6.485], [-1.453, 3.217, 6.496], [1.661, 3.235, 6.651], [-0.081, 5.868, 7.483], [-0.073, 0.54, 7.553], [0.202, 7.938, 7.518], [0.056, 2.696, 7.804], [2.66, 4.804, 9.228], [-0.607, 6.132, 9.383], [1.487, 8.098, 9.767], [1.084, 5.532, 10.252], [-2.226, 5.324, 10.304], [0.555, 2.865, 10.62], [1.665, 6.18, 12.091], [-1.609, 4.63, 12.138], [-0.263, 6.049, 12.81], [-0.908, 8.012, 12.972], [-0.303, 9.979, 12.854], [-0.352, 2.79, 13.845], [-0.343, 7.993, 14.957], [-0.195, 5.627, 14.938], [3.041, 5.171, 14.961], [1.331, 2.747, 16.285], [1.396, 8.017, 16.108], [-1.824, 5.31, 17.886], [1.406, 5.464, 17.762], [-0.262, 2.758, 19.137], [-0.328, 7.944, 19.249], [4.407, 5.858, 20.932], [1.134, 5.043, 20.642]]}, "structure_relaxed_in_r2scan": {"lattice_angstrom": [[3.239, 5.226, 0.0], [-3.239, 5.226, 0.0], [0.491, -0.465, 35.297]], "species": ["O", "Sc", "O", "Sc", "Zn", "Zn", "Sc", "O", "O", "Sc", "O", "O", "Sc", "Zn", "O", "O", "Zn", "O", "O", "Zn", "Zn", "Zn", "O", "Zn", "O", "Zn", "O", "Zn", "O", "Zn", "O", "Zn", "O", "Zn", "O", "Zn", "O", "Zn", "O", "Zn", "O", "Zn", "O", "Zn", "O", "Zn", "O", "Zn", "O", "Zn", "O", "Zn", "O", "Zn", "Zn", "O", "O", "O", "O", "Zn", "Zn", "Sc", "Sc", "Zn", "O", "O", "Zn", "Sc", "Sc", "O", "Sc", "O", "Zn", "O", "Sc", "Sc", "Sc", "Sc", "Sc", "Sc", "Sc", "Sc", "Sc", "Sc"], "cartesian_positions_angstrom": [[1.284, 3.375, -14.562], [-1.373, 8.524, -12.515], [2.271, 7.245, -14.246], [-1.402, 2.701, -12.377], [-0.361, 5.821, -12.489], [-2.719, 5.23, -12.131], [1.154, 5.54, -10.211], [-1.338, 2.312, -10.29], [1.524, 3.445, -10.428], [0.183, 8.454, -9.565], [-0.222, 0.089, -9.194], [-0.423, 6.34, -9.232], [0.536, 1.937, -9.477], [-0.118, 5.219, -7.534], [0.092, 3.129, -7.74], [0.082, 8.434, -7.477], [-0.082, 10.359, -7.198], [-1.661, 5.848, -6.515], [1.487, 5.822, -6.537], [-1.522, 2.568, -6.582], [-1.58, 7.833, -6.545], [1.604, 5.227, -4.633], [1.622, 3.246, -4.707], [-1.612, 5.207, -4.627], [-1.602, 3.227, -4.73], [0.0, 2.62, -3.74], [0.0, 0.64, -3.74], [0.0, 7.846, -3.74], [0.0, 5.866, -3.74], [0.0, 0.008, -1.87], [0.0, 8.479, -1.87], [0.0, 5.233, -1.87], [0.0, 3.253, -1.87], [1.619, 2.62, -0.935], [-1.619, 5.866, -0.935], [-1.619, 2.62, -0.935], [1.619, 5.866, -0.935], [-1.619, 5.233, 0.935], [-1.619, 3.253, 0.935], [1.619, 5.233, 0.935], [1.619, 3.253, 0.935], [0.0, 7.846, 1.87], [0.0, 5.866, 1.87], [0.0, 2.62, 1.87], [0.0, 0.64, 1.87], [0.0, 5.233, 3.74], [0.0, 3.253, 3.74], [0.0, 0.008, 3.74], [0.0, 8.479, 3.74], [-1.606, 2.622, 4.648], [1.608, 5.864, 4.671], [1.612, 2.638, 4.718], [-1.63, 5.877, 4.695], [1.5, 5.213, 6.477], [-1.69, 5.197, 6.52], [-1.442, 3.237, 6.496], [1.655, 3.243, 6.625], [-0.092, 5.884, 7.507], [-0.112, 0.538, 7.54], [0.194, 7.956, 7.495], [0.062, 2.65, 7.8], [2.621, 4.775, 9.222], [-0.581, 6.214, 9.424], [1.412, 8.172, 9.782], [1.021, 5.381, 10.304], [-2.138, 5.141, 10.191], [0.556, 2.829, 10.54], [1.572, 6.28, 12.092], [-1.684, 4.619, 12.154], [-0.355, 6.065, 12.804], [-0.982, 8.037, 12.94], [-0.394, 10.014, 12.796], [-0.369, 2.806, 13.793], [-0.469, 8.046, 14.925], [-0.269, 5.693, 14.907], [2.952, 5.173, 14.899], [1.305, 2.795, 16.35], [1.365, 8.056, 15.925], [-1.745, 5.25, 17.79], [1.481, 5.603, 17.705], [-0.177, 2.868, 19.48], [-0.217, 8.079, 19.093], [4.682, 5.914, 20.728], [1.642, 5.138, 20.704]]}}], "notes_on_the_results": {"notes": ["in cell 1 one or more of the contact's atoms have at least four O neighbours, as in their oxide, which the mixed layer's thickness can miss; the barrier is that of this reacted interface", "in cell 1 the two interfaces together hold much more O than the semiconductor's formula gives, as the search could add and remove atoms; a real contact with less O to draw on could have another barrier", "at electron barriers under 0.37 eV the Fermi level is inside r²SCAN's own conduction band, whose electrons may hold the barrier up", "in its cell the two crystals have mixed, so the interface isn't abrupt: the barrier there is that of the mixed layer found, and not of the contact's own crystal and face, and the interface energy includes the heat of that reaction, as far as this thin cell and short search let it go", "the search could add or remove atoms at the chemical potentials given, as if from a reservoir, and the interface energy includes what that gained; had the two crystals been their only source, with pure elements left over, the same cells would give −7.66 J/m², or less if those elements reacted in turn"]}, "run_times": ["structure search with the learned potential PET-MAD (84 atoms): 675 s on 16 vCPUs (AMD EPYC).", "r²SCAN relaxation in our DFT code (84 atoms): 87 s on 16 vCPUs (AMD EPYC).", "r²SCAN single point in our DFT code (84 atoms): 1,097 s on 16 vCPUs (Intel Xeon)."]}